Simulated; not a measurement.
{"formula": "Rb2KYCl6", "space_group": "P2_1/c", "property": "effective masses", "method": {"name": "r²SCAN+rVV10 without spin–orbit coupling or phonons, as the bare bands' conductivity masses, averaged over each edge's carriers at 300 K", "program": "The DFT code and BoltzTraP2 26.3.1"}, "notes": ["A carrier's mass is the harmonic mean over directions.", "The distance to the next band is the least at one k-point, among the states within 0.1 eV of the edge.", "A density-of-states mass gives the effective density of states at 300 K, and can lie under the conductivity mass where a band isn't parabolic.", "Spin–orbit coupling splits a degenerate valence top, and can make the holes' density-of-states mass lighter.", "Coordinates of k are in the reciprocal axes of the conventional cell.", "The remaining notes are on the crystal's structure and ground state.", "The gap of a halide in r²SCAN+rVV10 is typically 25 to 35% too narrow, by our tests."], "caution": "Some of these results are doubtful; see the notes after them.", "structure": {"cell": {"a": 7.408, "b": 7.966, "c": 12.972, "beta": 123.9}, "sites": [["Rb", "4e", 0.222, 0.0757, 0.7496], ["K", "2a", 0, 0, 0], ["Y", "2d", 0.5, 0, 0.5], ["Cl", "4e", 0.1603, 0.1767, 0.4523], ["Cl", "4e", 0.2735, 0.7189, 0.4439], ["Cl", "4e", 0.3719, 0.0336, 0.2671]], "relaxed_in": "r²SCAN+rVV10", "starting_structure": "a calculated one from the Alexandria database"}, "values": {"electron_mass_mₑ": 7.6, "electron_masses_by_direction_mₑ": {"along b": 5.5, "at 10° from the normal to the ab plane": 6.4, "at 10° from a": 17}, "electron_density_of_states_mass_mₑ": 5.6, "effective_density_of_conduction_states_at_300_K_per_cm3": 3.3e+20, "conduction_bottom_at": "Γ", "distance_to_the_next_conduction_band_eV": 0.0, "hole_mass_mₑ": 21, "hole_masses_by_direction_mₑ": {"along b": 17, "at 2° from the normal to the ab plane": 18, "at 2° from a": 35}, "hole_density_of_states_mass_mₑ": 20, "effective_density_of_valence_states_at_300_K_per_cm3": 2.2e+21, "valence_top_at": "zone-boundary point k = (0, 0.5, 0.5)", "distance_to_the_next_valence_band_eV": 0.0}, "ground_state": {"method": "r²SCAN+rVV10", "program": "dft", "energy_above_hull_meV_per_atom": 9, "magnetic_order": "none"}, "notes_on_the_results": {"notes": ["Two bands meet at the valence top, to within 5 meV."], "on_the_method": {"known_error": "We have no test on bands as narrow as its electrons' and holes', whose masses depend strongly on the functional, and whose real carriers often hop as small polarons."}}, "run_times": {"this_property": ["r²SCAN+rVV10 single point with band energies, 5 runs (20 atoms, 18 k-points): from 5 s (bands at 17 k-points) to 52 s (bands at 320 k-points) on 16 vCPUs, summing to 2.1 min.", "r²SCAN+rVV10 single point with band energies (20 atoms, 18 k-points, bands at 1 k-point): 16 s on 4 vCPUs (Intel Xeon).", "BoltzTraP2, band interpolation and Boltzmann transport (20 atoms, 24 bands, 228 irreducible k-points): 5 s on 4 vCPUs (Intel Xeon).", "Together these used 34 vCPU-minutes."]}}